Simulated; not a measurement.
{"what": "The passage of one Cr atom through graphene with a six-atom hole (one ring) whose 6 rim atoms each carry one H.", "series": ["Metals through graphene with a six-atom hole (one ring) whose 6 rim atoms each carry one H (the metal changes)", "Cr through openings in graphene (the opening changes)", "Cr through sheets with a six-atom hole (one ring) whose 6 rim atoms each carry one H (the sheet changes)"], "method": "Plane-wave PAW DFT in our DFT code, with a smooth cutoff about 510 eV, Gaussian smearing of 0.05 eV, a dipole correction and a search for lower electronic states at each minimum and top. Structures, and every value that names no other method, are from r²SCAN+rVV10 on a shifted 2×2 k-mesh, at its own lattice constant. The values of HSE06+rVV10, rev-vdW-DF2, RPBE are single points at those structures, and not their own minima or saddles. HSE06's rVV10 has our DFT code's own fitted damping. RPBE has no dispersion. Each value under energies includes the change that r²SCAN+rVV10 gave on a shifted 4×4 k-mesh. The periodic cell is neutral, with one guest, and the sheet free-standing, with no substrate, metal film or field. Energies are static, with no zero-point or thermal terms, and with collinear spin and no spin–orbit coupling.", "search": "The learned potential PET-MAD-S 1.6 proposed the structures: it dropped the atom on up to ten spots of each face (or of one, where they're alike) and put it at 16 random places in the sheet, all within 3.4 Å of the defect's middle, and relaxed 8 ways through, of which 1 had its minima relaxed in DFT. The minima and tops given here were then relaxed in r²SCAN+rVV10, with every atom free and the cell fixed, the tops by a climbing elastic band. The atom was also dropped into the widest channel in r²SCAN+rVV10 itself. The path is the lowest over all those hops, which may be joined through copies by symmetry. Hops that looked far lower than the highest weren't climbed. No path was tried on which the atom stays behind in place of one of the sheet's, so a lower route may exist. The landings and the path were chosen on the coarser k-mesh. In choosing the deepest minimum, two more within 0.15 eV of the lowest were also compared on the finer one.", "lab_check": "The barriers are unchecked, as we found no measured one for a metal's passage through a known opening. Against related measurements, mostly on supported sheets or bulk crystals, r²SCAN+rVV10 missed two of our marks. Taking a top under the free atom's energy plus 0.3 eV as passable, it gave 4 of 5 reported outcomes (3 of them inferred with DFT's help), but not the only one that was blocked, Au at bilayer silica. For K on graphene it gave a binding 46% (0.46 eV) stronger, and a height just over 7% lower, than those on graphite, against marks of 25% and 7%. It met our marks on 6 bond lengths in graphene's holes (1.2% off on average; 4 are EXAFS fits of N-doped carbon powders) and on adatoms' sites and magnetism (5 of 6 right, but not Co's site).", "known_errors": "The search can miss a lower path or minimum. A second one, with other random starts and twice the effort, moved 5 of 58 random cases' barriers by over 0.1 eV: one down by 0.4 eV (53%), and four up by 8 to 14%. Another learned potential led DFT to a barrier over 0.1 eV lower in 2 of 27 (by 4 to 5%), and to such a deeper minimum in 1 of 28 (by 7% of its binding). Cells about twice as large moved 10 barriers by 0.05 eV on average (1.5% of their mean, but 45% of the smallest), and their binding energies by up to 7%, though the cases that depend most on the k-mesh weren't among them. In 4 cases VASP, on the same structures, differed by up to 0.02 eV in the barrier (at most 8%) and up to 0.13 eV in the binding energy (29% of that one).", "definitions": "A minimum counts if the guest has pulled none of the sheet's atoms from its place and lies within 4.2 Å of the defect's axis, or else only where no other was found. A landing is the lowest such one that an atom dropped from that side relaxed into, which can lie within the sheet, or at which the proposed paths stopped at over 0.5 Å from the middle on that side, if the way from there has the same top. A barrier is the path's top over that landing, so it leaves out the energy to get away again afterwards. The binding energy is the free atom's and the empty sheet's, less that of the deepest minimum that counts, which needn't lie on the path. A height is over the sheet's middle plane, as that lies about the atom. The solid metal is antiferromagnetic bcc Cr.", "empty_sheet": {"cell": "C66H6", "unstrained_lattice_constant_A": 2.455, "faces_are_alike": true, "widest_straight_channel_radius_to_the_nuclei_A": 1.82, "buckling_A": 0.02, "cell_moment_muB": {"r²SCAN+rVV10": 0.0, "HSE06+rVV10": 0.0, "rev-vdW-DF2": 0.0, "RPBE": 0.0}, "work_function_of_the_upper_face_eV": 4.26, "about": "This is the lowest form that was found from starts near the plain cut. One whose atoms have hopped to other sites could be lower.", "largest_move_as_the_opening_relaxed_A": 0.13}, "free_atom_moment_muB": {"r²SCAN+rVV10": 6.0, "HSE06+rVV10": 6.0, "rev-vdW-DF2": 6.0, "RPBE": 6.0}, "outcome": "In r²SCAN+rVV10 the cell's moment is 6 μB at the upper landing and 4 at the top, so the barrier assumes that the spin changes freely on the way.", "energies": {"barrier_from_above_eV": {"r²SCAN+rVV10": 1.49, "HSE06+rVV10": 1.76, "rev-vdW-DF2": 1.2, "RPBE": 1.3}, "binding_energy_eV": {"r²SCAN+rVV10": 0.62, "HSE06+rVV10": 0.42, "rev-vdW-DF2": 0.62, "RPBE": 0.16}, "top_over_the_free_atom_eV": {"r²SCAN+rVV10": 0.87, "HSE06+rVV10": 1.34, "rev-vdW-DF2": 0.59, "RPBE": 1.13}, "deepest_minimum_over_the_solid_metal_eV": {"r²SCAN+rVV10": 3.13}, "top_over_the_solid_metal_eV": {"r²SCAN+rVV10": 4.62}, "deepest_minimum_over_an_adatom_on_the_perfect_sheet_eV": {"r²SCAN+rVV10": -0.2, "HSE06+rVV10": -0.17, "rev-vdW-DF2": -0.21, "RPBE": -0.21}, "top_over_an_adatom_on_the_perfect_sheet_eV": {"r²SCAN+rVV10": 1.29, "HSE06+rVV10": 1.59, "rev-vdW-DF2": 1.0, "RPBE": 1.09}}, "agreement": {"barrier_from_above": "The 4 functionals span 0.56 eV (38% of r²SCAN+rVV10's value), and agree on the sign.", "binding_energy": "The 4 functionals span 0.46 eV (74% of r²SCAN+rVV10's value), and agree on the sign.", "top_over_the_free_atom": "The 4 functionals span 0.75 eV (86% of r²SCAN+rVV10's value), and agree on the sign."}, "rates": {"about": "log₁₀ of the passages a second of an atom at the upper landing, by Arrhenius's law with an assumed, and not calculated, attempt frequency of 10¹³ per second. It leaves out getting away on the far side, and the atom's leaving by easier ways.", "at_100_C": {"r²SCAN+rVV10": -7.1, "HSE06+rVV10": -10.8, "rev-vdW-DF2": -3.2, "RPBE": -4.6, "spread_in_decades": 7.6}, "at_400_C": {"r²SCAN+rVV10": 1.8, "HSE06+rVV10": -0.2, "rev-vdW-DF2": 4.0, "RPBE": 3.3, "spread_in_decades": 4.2}}, "landing_from_above": {"height_A": 1.87, "nearest_neighbours_A": {"C": [2.4, 2.41, 2.53, 2.53]}, "guest_hirshfeld_moment_muB": 5.12, "guest_bader_charge_e": 0.44, "largest_move_of_a_sheet_atom_A": 0.58, "cell_moment_muB": {"r²SCAN+rVV10": 6.0, "HSE06+rVV10": 6.0, "rev-vdW-DF2": 6.0, "RPBE": 6.0}, "work_function_of_the_upper_face_eV": 4.01}, "top_of_the_path": {"height_A": 0.72, "nearest_neighbours_A": {"H": [1.65], "C": [1.98, 2.16]}, "guest_hirshfeld_moment_muB": 3.61, "guest_bader_charge_e": 0.92, "sheet_bonds_opened": ["C–H from 1.08 to 1.63 Å"], "largest_move_of_a_sheet_atom_A": 1.14, "cell_moment_muB": {"r²SCAN+rVV10": 4.0, "HSE06+rVV10": 4.0, "rev-vdW-DF2": 4.0, "RPBE": 4.0}, "work_function_of_the_upper_face_eV": 4.0, "energy_of_bending_the_sheet_alone_eV": 3.22}, "path": {"about": "From above to below, in r²SCAN+rVV10, without the finer mesh. Energies count from the landing from above, and the images' include the smearing's entropy.", "steps": [{"minimum_eV": 0.0, "height_A": 1.87, "nearest_neighbours_A": {"C": [2.4, 2.41, 2.53, 2.53]}}, {"hop": "climbed", "top_eV": 1.49, "images_height_A": [1.87, 1.65, 0.72, 0.68, 1.08, 1.33, 1.22], "images_eV": [0.0, 0.12, 1.49, 0.9, 0.71, 0.4, 0.41], "images_cell_moment_muB": [6.0, 6.0, 4.0, 4.0, 4.0, 4.0, 4.0]}, {"minimum_eV": 0.41, "height_A": 1.22, "nearest_neighbours_A": {"H": [1.66], "C": [2.0, 2.35]}}, {"hop": "climbed", "top_eV": 1.18, "images_height_A": [1.22, 1.47, 1.57, 1.35, 1.13, 1.26, -0.06, -0.9, -1.35], "images_eV": [0.41, 0.54, 0.61, 0.4, 0.66, 0.44, 1.18, 0.84, 0.4], "images_cell_moment_muB": [4.0, 4.0, 4.0, 4.0, 4.0, 4.0, 4.0, 4.0, 4.0], "its_dips_relaxed": [{"minimum_eV": 0.4, "height_A": 1.35, "nearest_neighbours_A": {"H": [1.66], "C": [1.98, 2.27]}}, {"minimum_eV": 0.4, "height_A": 1.35, "nearest_neighbours_A": {"H": [1.66], "C": [1.98, 2.27]}}]}, {"minimum_eV": 0.4, "height_A": -1.35, "nearest_neighbours_A": {"H": [1.66], "C": [1.98, 2.27]}}, {"hop": "climbed", "top_eV": 1.49, "images_height_A": [-1.35, -1.28, -1.13, -0.83, -0.61, -0.72, -1.34, -1.79, -1.87], "images_eV": [0.4, 0.43, 0.61, 0.86, 1.08, 1.49, 0.32, 0.04, 0.0], "images_cell_moment_muB": [4.0, 4.0, 4.0, 4.0, 4.0, 4.0, 6.0, 6.0, 6.0]}, {"minimum_eV": 0.0, "height_A": -1.87, "nearest_neighbours_A": {"C": [2.4, 2.41, 2.53, 2.53]}}], "crosses_this_far_from_the_axis_A": 0.9}, "structures": {"about": "Cartesian positions in Å, from r²SCAN+rVV10, of the guest and of 24 of the sheet's atoms about its way.", "cell": [[14.728, 0.0, 0.0], [-7.364, 12.755, 0.0], [0.0, 0.0, 14.0]], "empty": ["C -1.22 3.55 0.00", "C 0.00 2.89 -0.01", "C 2.47 -2.83 0.00", "C 2.51 -1.45 0.00", "C 2.51 1.45 -0.01", "C 3.69 0.72 0.00", "C 1.22 3.55 -0.01", "C 2.47 2.83 -0.01", "C 3.69 -0.72 0.00", "C -3.69 0.72 0.00", "C -2.47 -2.83 0.01", "C -1.22 -3.55 0.01", "C -3.69 -0.72 0.00", "C -2.51 -1.45 0.01", "C -2.50 1.45 0.00", "C -2.47 2.83 0.00", "C 0.00 -2.89 0.01", "C 1.22 -3.55 0.00", "H -1.57 -0.91 0.01", "H -1.57 0.91 0.00", "H 0.00 1.82 -0.01", "H 1.57 0.91 -0.01", "H 1.57 -0.91 0.00", "H 0.00 -1.82 0.01"], "landing_from_above": ["Cr -2.22 0.00 1.68", "C -1.22 3.55 -0.01", "C 0.00 2.89 0.06", "C 2.47 -2.83 0.10", "C 2.50 -1.45 0.15", "C 2.51 1.45 0.18", "C 3.69 0.72 0.15", "C 1.22 3.55 0.09", "C 2.47 2.83 0.13", "C 3.69 -0.72 0.14", "C -3.70 0.72 -0.25", "C -2.46 -2.84 -0.12", "C -1.22 -3.56 -0.06", "C -3.70 -0.72 -0.25", "C -2.49 -1.44 -0.24", "C -2.49 1.44 -0.22", "C -2.46 2.84 -0.09", "C 0.00 -2.89 0.00", "C 1.22 -3.55 0.05", "H -1.58 -0.95 -0.56", "H -1.58 0.95 -0.55", "H -0.01 1.81 0.11", "H 1.57 0.91 0.24", "H 1.57 -0.91 0.20", "H -0.01 -1.81 0.04"], "top_of_the_path": ["Cr -1.19 -0.05 0.65", "C -1.22 3.55 0.28", "C 0.00 2.91 0.39", "C 2.47 -2.83 -0.09", "C 2.50 -1.44 -0.06", "C 2.50 1.45 0.17", "C 3.68 0.73 0.09", "C 1.22 3.56 0.28", "C 2.47 2.84 0.22", "C 3.68 -0.72 0.01", "C -3.70 0.71 -0.05", "C -2.47 -2.84 -0.25", "C -1.23 -3.56 -0.23", "C -3.72 -0.71 -0.19", "C -2.50 -1.43 -0.38", "C -2.46 1.39 0.19", "C -2.45 2.81 0.20", "C -0.01 -2.89 -0.26", "C 1.21 -3.55 -0.15", "H -1.79 -0.98 -1.11", "H -1.25 0.84 -0.74", "H 0.01 1.84 0.54", "H 1.56 0.92 0.18", "H 1.57 -0.90 -0.11", "H 0.00 -1.82 -0.41"]}, "run_times": ["relaxation with r²SCAN+rVV10 in our DFT code (2 atoms): 4 s on 8 vCPUs (AMD EPYC).", "starting structures, relaxed by the learned potential PET-MAD-S 1.6 (72 atoms): 65 s on 4 vCPUs (AMD EPYC).", "r²SCAN+rVV10 relaxations in our DFT code, with searches for lower electronic states, 13 runs (72 to 73 atoms): 57 to 484 s each on 16 vCPUs (AMD EPYC).", "a search for resting places and paths, by the learned potential PET-MAD-S 1.6 (73 atoms): 1,448 s on 8 vCPUs (AMD EPYC).", "r²SCAN+rVV10 climbing elastic band in our DFT code, with a search for lower electronic states at its top, 3 runs (73 atoms): 1,483 to 2,285 s each on 16 vCPUs (AMD EPYC, Intel Xeon).", "single points in our DFT code, with searches for lower electronic states, by r²SCAN+rVV10, rev-vdW-DF2, RPBE, 6 runs (1 to 73 atoms): 37 to 623 s each on 16 vCPUs (AMD EPYC, AMD EPYC 9755, Intel Xeon Platinum 8488C).", "HSE06+rVV10 single point in our DFT code, started from r²SCAN+rVV10's, with searches for lower electronic states, 3 runs (72 to 73 atoms): 26 to 40 s each on one H200.", "single points in our DFT code, with searches for lower electronic states, by r²SCAN+rVV10 (72 atoms): 104 s on 16 vCPUs (AMD EPYC).", "HSE06+rVV10 single point in our DFT code, started from r²SCAN+rVV10's, with searches for lower electronic states (1 atoms): 13 s on one H100.", "r²SCAN+rVV10 relaxation of the solid metal in our DFT code (2 atoms): 12 s on 8 vCPUs (AMD EPYC)."]}